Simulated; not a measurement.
{"material": "amorphous Al₂Be₂O₅ on 4H-SiC", "family": "amorphous insulators on GaN and silicon carbide", "design": {"channel": "4H-SiC", "host": "Al", "guest": "Be", "share": 0.5, "nitrogen": 0}, "what": "one cell of amorphous Al₂Be₂O₅", "formula": "Al30Be30O75", "method": "Quenched from the melt with the learned potential PET-MAD, which also gave the vibrations, and relaxed with its cell in r²SCAN (our DFT code). The gap with vibrations is from one snapshot, so its difference from the gap at rest is noisy. A gap is at Γ. It passes over one filled level for every 20 anions, and up to as many empty ones that are spread over fewer than ten atoms. The optical permittivity is from r²SCAN in VASP.", "check_against_measurements": {"summary": "Barriers for holes were compared with 18 photoemission values from three groups, mostly of simple oxides on GaN. A change of insulator within one group's values was 0.63 eV off, against 1.03 eV for predicting no change, but among the metal oxides alone it was hardly better than predicting no change. Barriers for electrons failed the same check (1.6 eV off, no better than no change), and oxynitrides, the interface's own dipole and the other properties are unchecked.", "properties": {"barrier for holes": {"bar": "missed, with an error in a change of 0.63 eV, where 0.5 was allowed and predicting no change gives 1.03", "least_change_taken_as_resolved": "0.65 eV"}}, "failed": {"barrier for electrons": "an error in a change of 1.63 eV, against a bar of 0.50 and 1.60 for predicting no change"}}, "known_limit": "Against 12 measured cases on GaN and SiC, ten of this method's conduction edges were within about 0.8 eV, as often high as low. MgO's was about 3 eV too low, and that of an oxide of Al and Ti 1.5 eV too high. So a change in the barrier for electrons between insulators was no better than predicting none.", "caveats": ["By our own rule, a cell is partly crystallised if its cations' strongest Bragg peak is over half a perfect crystal's. Glassy ones have 0.15 to 0.4 of it, and some lie between.", "The hybrid's gaps of these glasses can miss those of real films by about 2 eV either way. Silica's is 9.9 eV against a measured 8.9 (Afanas'ev and Stesmans, 2000), and MgO's barriers on GaN are 2.3 eV for holes and 0.1 for electrons, against a measured 1.2 and 2.8 (Supardan and colleagues, 2019)."], "quench_ps": 14.4, "partly_crystallised": false, "density_g_cm3": 2.542, "optical_permittivity_zz": 2.554, "gap_ev": {"r2scan": 4.833, "hse06": 5.958, "dielectric_dependent_pbe0": 8.127, "dielectric_dependent_pbe0_with_vibrations": 7.701}, "cations": {"Al": {"anions_around": 4.233, "median_bond_angstrom": 1.779}, "Be": {"anions_around": 3.433, "median_bond_angstrom": 1.593}}, "largest_force_left_ev_angstrom": 0.017, "structure_from_learned_potential": {"lattice_angstrom": [[11.434, 0.0, 0.0], [0.0, 11.434, 0.0], [0.0, 0.0, 11.434]], "sites_fractional": [["O", 0.8718, 0.7773, 0.358], ["O", 0.6954, 0.9578, 0.1798], ["Be", 0.2248, 0.9911, 0.8887], ["O", 0.7669, 0.5085, 0.3609], ["O", 0.1003, 0.3771, 0.1713], ["Be", 0.7347, 0.4514, 0.4829], ["O", 0.8718, 0.0669, 0.278], ["Al", 0.1423, 0.3499, 0.0242], ["Al", 0.6515, 0.2008, 0.7591], ["O", 0.2614, 0.9195, 0.2559], ["O", 0.3284, 0.7565, 0.1271], ["Al", 0.8853, 0.6479, 0.8503], ["Al", 0.0297, 0.9754, 0.5146], ["Be", 0.6819, 0.4728, 0.2641], ["O", 0.9676, 0.6015, 0.2284], ["O", 0.4762, 0.2428, 0.1402], ["Be", 0.2424, 0.9588, 0.388], ["Be", 0.0382, 0.0991, 0.0354], ["O", 0.3776, 0.4826, 0.1767], ["Al", 0.3516, 0.3282, 0.1683], ["O", 0.4282, 0.2941, 0.447], ["O", 0.6216, 0.5513, 0.1765], ["Be", 0.758, 0.395, 0.8781], ["O", 0.2079, 0.6088, 0.3282], ["Al", 0.2043, 0.7729, 0.0386], ["O", 0.5863, 0.5811, 0.7666], ["O", 0.433, 0.6734, 0.3103], ["O", 0.331, 0.0591, 0.4263], ["O", 0.968, 0.65, 0.7232], ["Al", 0.3779, 0.1078, 0.7393], ["O", 0.8811, 0.3013, 0.8561], ["O", 0.3639, 0.633, 0.7704], ["O", 0.9824, 0.8371, 0.5677], ["Al", 0.0682, 0.7295, 0.6404], ["O", 0.7117, 0.9518, 0.4069], ["O", 0.7153, 0.1282, 0.6387], ["Al", 0.7965, 0.0702, 0.141], ["Be", 0.6337, 0.8135, 0.4657], ["Al", 0.0986, 0.5181, 0.2541], ["Be", 0.0826, 0.2979, 0.4274], ["O", 0.1838, 0.8048, 0.7058], ["Be", 0.1313, 0.2682, 0.2446], ["O", 0.1709, 0.5795, 0.1147], ["Be", 0.8886, 0.541, 0.6266], ["Al", 0.3152, 0.624, 0.2165], ["O", 0.9193, 0.0849, 0.7455], ["Be", 0.9456, 0.7129, 0.1199], ["Al", 0.6968, 0.7682, 0.0275], ["Al", 0.1031, 0.48, 0.555], ["O", 0.4694, 0.5312, 0.9673], ["Be", 0.8226, 0.0324, 0.3997], ["O", 0.6601, 0.3477, 0.775], ["Be", 0.7124, 0.8059, 0.7067], ["Be", 0.3736, 0.476, 0.0365], ["Al", 0.3006, 0.2076, 0.4217], ["O", 0.675, 0.1614, 0.1151], ["Al", 0.5673, 0.678, 0.2408], ["O", 0.4721, 0.4411, 0.6315], ["O", 0.671, 0.6326, 0.9726], ["O", 0.1813, 0.6756, 0.9174], ["Be", 0.0475, 0.0398, 0.7484], ["O", 0.27, 0.8689, 0.925], ["O", 0.8979, 0.0937, 0.0229], ["O", 0.4953, 0.8226, 0.4835], ["O", 0.0751, 0.4418, 0.917], ["O", 0.8964, 0.0548, 0.5119], ["Be", 0.163, 0.1704, 0.8654], ["Be", 0.606, 0.0367, 0.424], ["Al", 0.5743, 0.2831, 0.3909], ["Al", 0.4043, 0.948, 0.5237], ["O", 0.5777, 0.1346, 0.3379], ["O", 0.804, 0.519, 0.8385], ["Be", 0.3653, 0.8843, 0.1796], ["Al", 0.869, 0.1489, 0.8803], ["O", 0.0733, 0.434, 0.4075], ["O", 0.3547, 0.6322, 0.5159], ["O", 0.7189, 0.1212, 0.8744], ["O", 0.2954, 0.3611, 0.0238], ["O", 0.9131, 0.6162, 0.5041], ["Be", 0.6934, 0.6137, 0.8414], ["Al", 0.3532, 0.5423, 0.6399], ["O", 0.6525, 0.3484, 0.5013], ["O", 0.0724, 0.0578, 0.1606], ["O", 0.076, 0.8094, 0.1233], ["O", 0.0448, 0.2165, 0.3302], ["Be", 0.4234, 0.3248, 0.5817], ["Al", 0.6227, 0.305, 0.1131], ["Al", 0.8786, 0.6145, 0.3513], ["Be", 0.5794, 0.9095, 0.1069], ["O", 0.0942, 0.0296, 0.8756], ["O", 0.1165, 0.012, 0.6344], ["O", 0.6735, 0.398, 0.006], ["Be", 0.6091, 0.5281, 0.0324], ["Be", 0.2196, 0.2909, 0.6486], ["O", 0.6325, 0.9052, 0.9728], ["O", 0.1282, 0.2596, 0.7591], ["Al", 0.7558, 0.8411, 0.2697], ["O", 0.8189, 0.7755, 0.1307], ["Be", 0.6263, 0.0218, 0.6347], ["O", 0.7243, 0.7814, 0.5724], ["O", 0.5275, 0.1053, 0.7837], ["Be", 0.2249, 0.9176, 0.6287], ["Be", 0.0093, 0.0955, 0.284], ["O", 0.1356, 0.6301, 0.5475], ["O", 0.5774, 0.7768, 0.1288], ["O", 0.2569, 0.8725, 0.4954], ["O", 0.9561, 0.6546, 0.9883], ["Be", 0.233, 0.6456, 0.4562], ["O", 0.5375, 0.0328, 0.5377], ["Al", 0.0886, 0.5783, 0.9839], ["O", 0.1032, 0.2105, 0.9869], ["Be", 0.4749, 0.5817, 0.8431], ["Al", 0.0114, 0.3613, 0.7897], ["O", 0.0801, 0.9781, 0.3676], ["O", 0.3533, 0.2361, 0.6581], ["Al", 0.6266, 0.9977, 0.8561], ["Be", 0.845, 0.0929, 0.6323], ["O", 0.2653, 0.2552, 0.2723], ["O", 0.6357, 0.348, 0.2623], ["O", 0.18, 0.2551, 0.5113], ["O", 0.7673, 0.7429, 0.8145], ["O", 0.7552, 0.5068, 0.6042], ["O", 0.988, 0.4363, 0.652], ["O", 0.467, 0.9773, 0.1516], ["O", 0.235, 0.4386, 0.6305], ["O", 0.2891, 0.1074, 0.8627], ["Al", 0.8617, 0.7625, 0.5121], ["Al", 0.1135, 0.9237, 0.2201], ["O", 0.6498, 0.9231, 0.7258], ["Al", 0.624, 0.4603, 0.6743], ["Al", 0.5432, 0.1058, 0.19], ["Al", 0.269, 0.7489, 0.8169], ["O", 0.657, 0.7438, 0.3451], ["Be", 0.4314, 0.7119, 0.4407], ["O", 0.3493, 0.9728, 0.6697]]}, "structure_after_r2scan": {"lattice_angstrom": [[11.6, 0.002, 0.081], [0.002, 11.571, 0.089], [0.081, 0.089, 11.096]], "sites_fractional": [["O", 0.8668, 0.7707, 0.3432], ["O", 0.7088, 0.9549, 0.1896], ["Be", 0.2197, 0.9873, 0.897], ["O", 0.7707, 0.5059, 0.3499], ["O", 0.1066, 0.3818, 0.169], ["Be", 0.7368, 0.454, 0.4769], ["O", 0.8677, 0.0753, 0.2902], ["Al", 0.1461, 0.3475, 0.0196], ["Al", 0.6444, 0.2014, 0.7534], ["O", 0.2619, 0.9223, 0.2476], ["O", 0.3373, 0.7533, 0.1264], ["Al", 0.8838, 0.6472, 0.851], ["Al", 0.0279, 0.9728, 0.5178], ["Be", 0.6796, 0.4718, 0.2583], ["O", 0.9767, 0.5992, 0.2214], ["O", 0.4744, 0.2422, 0.1359], ["Be", 0.2445, 0.9606, 0.3855], ["Be", 0.0348, 0.093, 0.0288], ["O", 0.376, 0.4793, 0.1778], ["Al", 0.3517, 0.3272, 0.1654], ["O", 0.4209, 0.2972, 0.448], ["O", 0.6121, 0.5535, 0.1798], ["Be", 0.7553, 0.3952, 0.876], ["O", 0.2134, 0.6062, 0.3287], ["Al", 0.2088, 0.7584, 0.0423], ["O", 0.5892, 0.5759, 0.7548], ["O", 0.436, 0.6794, 0.3148], ["O", 0.3301, 0.0606, 0.425], ["O", 0.9603, 0.6492, 0.7169], ["Al", 0.3766, 0.105, 0.7455], ["O", 0.8783, 0.3069, 0.8594], ["O", 0.3708, 0.6382, 0.7681], ["O", 0.984, 0.8305, 0.5575], ["Al", 0.0668, 0.7267, 0.638], ["O", 0.6976, 0.9744, 0.4546], ["O", 0.7177, 0.1348, 0.6319], ["Al", 0.7962, 0.074, 0.1503], ["Be", 0.6361, 0.8205, 0.4747], ["Al", 0.1057, 0.5188, 0.2524], ["Be", 0.0817, 0.296, 0.4268], ["O", 0.1797, 0.8006, 0.7039], ["Be", 0.132, 0.2694, 0.2406], ["O", 0.1793, 0.5852, 0.1095], ["Be", 0.8903, 0.5392, 0.6216], ["Al", 0.3246, 0.6218, 0.2194], ["O", 0.9185, 0.0908, 0.7527], ["Be", 0.9562, 0.7127, 0.1098], ["Al", 0.7067, 0.7698, 0.997], ["Al", 0.1065, 0.4772, 0.5547], ["O", 0.4673, 0.5281, 0.9632], ["Be", 0.8146, 0.0365, 0.4136], ["O", 0.6605, 0.3464, 0.7703], ["Be", 0.7236, 0.8147, 0.7132], ["Be", 0.3696, 0.4765, 0.0324], ["Al", 0.2981, 0.2067, 0.4228], ["O", 0.6708, 0.1577, 0.1191], ["Al", 0.5702, 0.681, 0.2474], ["O", 0.4648, 0.4374, 0.6379], ["O", 0.653, 0.6348, 0.9662], ["O", 0.189, 0.6711, 0.9095], ["Be", 0.042, 0.0389, 0.7579], ["O", 0.2672, 0.8654, 0.9266], ["O", 0.8933, 0.1001, 0.0263], ["O", 0.4969, 0.8297, 0.4931], ["O", 0.0791, 0.4395, 0.9121], ["O", 0.8991, 0.0517, 0.5195], ["Be", 0.1612, 0.1681, 0.8707], ["Be", 0.5895, 0.0505, 0.4349], ["Al", 0.5657, 0.29, 0.3924], ["Al", 0.4024, 0.9519, 0.5309], ["O", 0.5677, 0.1424, 0.3407], ["O", 0.8002, 0.5224, 0.8414], ["Be", 0.3686, 0.8824, 0.1764], ["Al", 0.8597, 0.1568, 0.8838], ["O", 0.0775, 0.4315, 0.405], ["O", 0.354, 0.6361, 0.5199], ["O", 0.7142, 0.1263, 0.8729], ["O", 0.2965, 0.362, 0.0178], ["O", 0.9155, 0.6137, 0.4959], ["Be", 0.687, 0.5975, 0.8403], ["Al", 0.3519, 0.5406, 0.6432], ["O", 0.6385, 0.3662, 0.502], ["O", 0.0623, 0.0493, 0.1584], ["O", 0.0809, 0.8038, 0.1238], ["O", 0.0455, 0.2156, 0.3273], ["Be", 0.4114, 0.3265, 0.587], ["Al", 0.6208, 0.3009, 0.1099], ["Al", 0.8826, 0.6093, 0.342], ["Be", 0.5958, 0.9098, 0.1115], ["O", 0.0887, 0.028, 0.8893], ["O", 0.1109, 0.0056, 0.6422], ["O", 0.6708, 0.4005, 0.0056], ["Be", 0.5992, 0.5295, 0.0329], ["Be", 0.2159, 0.286, 0.6518], ["O", 0.6326, 0.9085, 0.9703], ["O", 0.1242, 0.256, 0.762], ["Al", 0.7538, 0.8153, 0.2395], ["O", 0.8286, 0.7684, 0.1052], ["Be", 0.6482, 0.0152, 0.6059], ["O", 0.7328, 0.7785, 0.5784], ["O", 0.5216, 0.11, 0.7947], ["Be", 0.2206, 0.9163, 0.632], ["Be", 0.0062, 0.0946, 0.285], ["O", 0.1358, 0.6259, 0.5486], ["O", 0.6118, 0.7784, 0.1362], ["O", 0.2613, 0.8749, 0.4959], ["O", 0.9674, 0.6492, 0.9807], ["Be", 0.2354, 0.6439, 0.4584], ["O", 0.5241, 0.0466, 0.5537], ["Al", 0.0965, 0.5745, 0.9758], ["O", 0.1031, 0.21, 0.9939], ["Be", 0.4792, 0.5829, 0.8365], ["Al", 0.0103, 0.3584, 0.7909], ["O", 0.0837, 0.9775, 0.3693], ["O", 0.346, 0.2326, 0.6623], ["Al", 0.6246, 0.004, 0.852], ["Be", 0.846, 0.0985, 0.6369], ["O", 0.2636, 0.2516, 0.2688], ["O", 0.6327, 0.3489, 0.2604], ["O", 0.1774, 0.2534, 0.5128], ["O", 0.7752, 0.7575, 0.834], ["O", 0.7608, 0.5019, 0.6008], ["O", 0.9896, 0.4358, 0.6518], ["O", 0.478, 0.9699, 0.158], ["O", 0.236, 0.4364, 0.6313], ["O", 0.2823, 0.1032, 0.8698], ["Al", 0.8631, 0.7577, 0.5041], ["Al", 0.1138, 0.9212, 0.2178], ["O", 0.6607, 0.9307, 0.7204], ["Al", 0.6217, 0.4527, 0.6601], ["Al", 0.5359, 0.1071, 0.1905], ["Al", 0.2742, 0.7524, 0.812], ["O", 0.6568, 0.7502, 0.353], ["Be", 0.4308, 0.7218, 0.449], ["O", 0.3417, 0.9697, 0.68]]}, "run_times": ["r²SCAN and HSE06 on the channel's crystal in our DFT code (8 atoms): 8 s on 16 vCPUs (Intel Xeon).", "melt, quench and vibrations of the glass with PET-MAD, 6 runs (135 atoms): 2,128 to 3,064 s each on 4 vCPUs (AMD EPYC).", "r²SCAN relaxation of the glass in our DFT code, 6 runs (135 atoms): 170 to 282 s each on 16 vCPUs (AMD EPYC, Intel Xeon).", "levels of the glass in our DFT code, once with HSE06 and twice with dielectric-dependent PBE0, 6 runs (135 atoms): 142 to 281 s each on 16 vCPUs (AMD EPYC, Intel Xeon).", "melt and quench of the insulator on the channel with PET-MAD, 10 runs (306 atoms): 1,136 to 3,053 s each on 16 vCPUs (AMD EPYC, Intel Xeon).", "r²SCAN relaxation of the stack in our DFT code, 10 runs (402 atoms): 158 to 465 s each on 16 vCPUs (Intel Xeon)."]}